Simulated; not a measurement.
{"series": "dissociative adsorption, as the face changes (reaction: Si₂H₆(g) → SiH₃* + SiH₃*; crystal: AlN; cover of the other sites: none)", "what_changes": "the face", "about": "These values are gathered from the members' own records, and the series may have further members that aren't given here. A pair of members is compared in the methods that have both. The methods disagree on it if two put it in opposite orders, each by more than any stated margin, and it's otherwise too close to tell if one is within that margin. Signs are counted likewise. A percentage is null where the mean size is within the margin. Agreement between methods doesn't show that they're right.", "quantities": [{"quantity": "the barrier from the lowest earlier minimum on the surface to the saddle, in eV", "methods_and_checks": ["Plane-wave PAW DFT on slabs in VASP 6.6.1, with no zero-point terms. A learned potential proposed the structures, r²SCAN+rVV10 converged them, and any other method is a single point on those. This sort of step missed our check against measurements. Against 3 measured activation energies of hydrides' and HCl's sticking on Si(001) and Ge(001), with zero-point terms added and the lowest of our mechanisms for each, r²SCAN+rVV10 was off by 0.33 eV on average (98% of their mean size), and too low in each. On the same structures the error was 0.26 eV (77%) in HSE06-D3(BJ), 0.21 eV (62%) in rev-vdW-DF2, 0.19 eV (57%) in RPBE. An apparent activation energy of sticking is only a rough measure of the saddle's energy from the gas. These checks, and any counts of repeated searches, are from calculations in our DFT code, another code. On our DFT code's structures for 81 cases, VASP's barriers and energies differed from that code's by a mean 0.016 eV in r²SCAN+rVV10 (1.4% of their mean size), by 0.009 eV or less in HSE06-D3(BJ) and RPBE (under 1%), and by 0.031 eV in rev-vdW-DF2 (3%). In the 38 quickest of 64 cases that were repeated whole, r²SCAN+rVV10's values differed by a median 0.013 eV (1%). But three of those searches ended with another path or site, and had values up to fourfold, or 1.5 eV, apart. RPBE has no dispersion term, so can put a state that dispersion binds, as it does a large adsorbed molecule, far too high. The methods' agreement is therefore also counted without it."], "members": [{"member": "(0001)-2×2 with metal adatoms, at an adatom and the nearest rest atom (bare Al and bare Al)", "note": "Its own record lists a doubt. Its saddle is very loose, or another motion's.", "r²SCAN+rVV10": 0.15, "HSE06-D3(BJ)": 0.23, "rev-vdW-DF2": 0.14, "RPBE": 0.04}, {"member": "(10-10), at two bonded surface atoms (bare Al and bare N)", "note": "Other bonds changed too, so its value isn't this step's."}, {"member": "(11-20), at two bonded surface atoms (bare Al and bare N)", "note": "Its own record lists a doubt.", "r²SCAN+rVV10": 0.45, "HSE06-D3(BJ)": 0.46, "rev-vdW-DF2": 0.43, "RPBE": 0.35}], "agreement": {"margin": 0.03, "all methods but RPBE": {"on_each_member's_sign": {"agree": 2, "disagree": 0}, "on_each_pair's_order": {"agree": 1, "disagree": 0}}, "all methods": {"on_each_member's_sign": {"agree": 2, "disagree": 0}, "on_each_pair's_order": {"agree": 1, "disagree": 0}}, "HSE06-D3(BJ) against r²SCAN+rVV10": {"on_each_member's_sign": {"agree": 2, "disagree": 0}, "on_each_pair's_order": {"agree": 1, "disagree": 0}, "mean_difference": 0.045, "mean_absolute_difference_as_percent_of_the_mean_size": 15.0, "mean_absolute_difference_in_changes_between_members_as_percent_of_their_mean_size": 23.3}, "rev-vdW-DF2 against r²SCAN+rVV10": {"on_each_member's_sign": {"agree": 2, "disagree": 0}, "on_each_pair's_order": {"agree": 1, "disagree": 0}, "mean_difference": -0.015, "mean_absolute_difference_as_percent_of_the_mean_size": 5.0, "mean_absolute_difference_in_changes_between_members_as_percent_of_their_mean_size": 3.3}, "RPBE against r²SCAN+rVV10": {"on_each_member's_sign": {"agree": 2, "disagree": 0}, "on_each_pair's_order": {"agree": 1, "disagree": 0}, "mean_difference": -0.105, "mean_absolute_difference_as_percent_of_the_mean_size": 35.0, "mean_absolute_difference_in_changes_between_members_as_percent_of_their_mean_size": 3.3}}}, {"quantity": "the largest rise on the whole way from the reactants to the products, any desorption included, in eV", "methods_and_checks": ["Plane-wave PAW DFT on slabs in VASP 6.6.1, with no zero-point terms. A learned potential proposed the structures, r²SCAN+rVV10 converged them, and any other method is a single point on those. This sort of step missed our check against measurements. Against 3 measured activation energies of hydrides' and HCl's sticking on Si(001) and Ge(001), with zero-point terms added and the lowest of our mechanisms for each, r²SCAN+rVV10 was off by 0.33 eV on average (98% of their mean size), and too low in each. On the same structures the error was 0.26 eV (77%) in HSE06-D3(BJ), 0.21 eV (62%) in rev-vdW-DF2, 0.19 eV (57%) in RPBE. An apparent activation energy of sticking is only a rough measure of the saddle's energy from the gas. These checks, and any counts of repeated searches, are from calculations in our DFT code, another code. On our DFT code's structures for 81 cases, VASP's barriers and energies differed from that code's by a mean 0.016 eV in r²SCAN+rVV10 (1.4% of their mean size), by 0.009 eV or less in HSE06-D3(BJ) and RPBE (under 1%), and by 0.031 eV in rev-vdW-DF2 (3%). In the 38 quickest of 64 cases that were repeated whole, r²SCAN+rVV10's values differed by a median 0.013 eV (1%). But three of those searches ended with another path or site, and had values up to fourfold, or 1.5 eV, apart. RPBE has no dispersion term, so can put a state that dispersion binds, as it does a large adsorbed molecule, far too high. The methods' agreement is therefore also counted without it."], "members": [{"member": "(0001)-2×2 with metal adatoms, at an adatom and the nearest rest atom (bare Al and bare Al)", "note": "Its own record lists a doubt. Its saddle is very loose, or another motion's.", "r²SCAN+rVV10": 0.15, "HSE06-D3(BJ)": 0.23, "rev-vdW-DF2": 0.14, "RPBE": 0.04}, {"member": "(10-10), at two bonded surface atoms (bare Al and bare N)", "note": "Other bonds changed too, so its value isn't this step's."}, {"member": "(11-20), at two bonded surface atoms (bare Al and bare N)", "note": "Its own record lists a doubt.", "r²SCAN+rVV10": 0.45, "HSE06-D3(BJ)": 0.46, "rev-vdW-DF2": 0.43, "RPBE": 0.35}], "agreement": {"margin": 0.03, "all methods but RPBE": {"on_each_member's_sign": {"agree": 2, "disagree": 0}, "on_each_pair's_order": {"agree": 1, "disagree": 0}}, "all methods": {"on_each_member's_sign": {"agree": 2, "disagree": 0}, "on_each_pair's_order": {"agree": 1, "disagree": 0}}, "HSE06-D3(BJ) against r²SCAN+rVV10": {"on_each_member's_sign": {"agree": 2, "disagree": 0}, "on_each_pair's_order": {"agree": 1, "disagree": 0}, "mean_difference": 0.045, "mean_absolute_difference_as_percent_of_the_mean_size": 15.0, "mean_absolute_difference_in_changes_between_members_as_percent_of_their_mean_size": 23.3}, "rev-vdW-DF2 against r²SCAN+rVV10": {"on_each_member's_sign": {"agree": 2, "disagree": 0}, "on_each_pair's_order": {"agree": 1, "disagree": 0}, "mean_difference": -0.015, "mean_absolute_difference_as_percent_of_the_mean_size": 5.0, "mean_absolute_difference_in_changes_between_members_as_percent_of_their_mean_size": 3.3}, "RPBE against r²SCAN+rVV10": {"on_each_member's_sign": {"agree": 2, "disagree": 0}, "on_each_pair's_order": {"agree": 1, "disagree": 0}, "mean_difference": -0.105, "mean_absolute_difference_as_percent_of_the_mean_size": 35.0, "mean_absolute_difference_in_changes_between_members_as_percent_of_their_mean_size": 3.3}}}, {"quantity": "the saddle's energy from the gas, in eV", "methods_and_checks": ["Plane-wave PAW DFT on slabs in VASP 6.6.1, with no zero-point terms. A learned potential proposed the structures, r²SCAN+rVV10 converged them, and any other method is a single point on those. This sort of step missed our check against measurements. Against 3 measured activation energies of hydrides' and HCl's sticking on Si(001) and Ge(001), with zero-point terms added and the lowest of our mechanisms for each, r²SCAN+rVV10 was off by 0.33 eV on average (98% of their mean size), and too low in each. On the same structures the error was 0.26 eV (77%) in HSE06-D3(BJ), 0.21 eV (62%) in rev-vdW-DF2, 0.19 eV (57%) in RPBE. An apparent activation energy of sticking is only a rough measure of the saddle's energy from the gas. These checks, and any counts of repeated searches, are from calculations in our DFT code, another code. On our DFT code's structures for 81 cases, VASP's barriers and energies differed from that code's by a mean 0.016 eV in r²SCAN+rVV10 (1.4% of their mean size), by 0.009 eV or less in HSE06-D3(BJ) and RPBE (under 1%), and by 0.031 eV in rev-vdW-DF2 (3%). In the 38 quickest of 64 cases that were repeated whole, r²SCAN+rVV10's values differed by a median 0.013 eV (1%). But three of those searches ended with another path or site, and had values up to fourfold, or 1.5 eV, apart. RPBE has no dispersion term, so can put a state that dispersion binds, as it does a large adsorbed molecule, far too high. The methods' agreement is therefore also counted without it."], "members": [{"member": "(0001)-2×2 with metal adatoms, at an adatom and the nearest rest atom (bare Al and bare Al)", "note": "Its own record lists a doubt. Its saddle is very loose, or another motion's.", "r²SCAN+rVV10": -0.8, "HSE06-D3(BJ)": -0.98, "rev-vdW-DF2": -0.7, "RPBE": -0.03}, {"member": "(10-10), at two bonded surface atoms (bare Al and bare N)", "note": "Its own record lists a doubt. Its path starts with a bond already parted, so its barrier may be only a later part's. Its reaction energy is for the product in which SiH₃ goes to the Al atom and SiH₃ to the N atom, and its other values are for a path on which SiH₃ goes to the N atom and SiH₃ to the Al atom.", "r²SCAN+rVV10": -2.1, "HSE06-D3(BJ)": -2.38, "rev-vdW-DF2": -1.93, "RPBE": -0.99}, {"member": "(11-20), at two bonded surface atoms (bare Al and bare N)", "note": "Its own record lists a doubt.", "r²SCAN+rVV10": -1.31, "HSE06-D3(BJ)": -1.56, "rev-vdW-DF2": -1.19, "RPBE": -0.21}], "agreement": {"margin": 0.03, "all methods but RPBE": {"on_each_member's_sign": {"agree": 3, "disagree": 0}, "on_each_pair's_order": {"agree": 3, "disagree": 0}}, "all methods": {"on_each_member's_sign": {"agree": 2, "disagree": 0, "too_close_to_tell": 1}, "on_each_pair's_order": {"agree": 3, "disagree": 0}}, "HSE06-D3(BJ) against r²SCAN+rVV10": {"on_each_member's_sign": {"agree": 3, "disagree": 0}, "on_each_pair's_order": {"agree": 3, "disagree": 0}, "mean_difference": -0.237, "mean_absolute_difference_as_percent_of_the_mean_size": 16.9, "mean_absolute_difference_in_changes_between_members_as_percent_of_their_mean_size": 7.7}, "rev-vdW-DF2 against r²SCAN+rVV10": {"on_each_member's_sign": {"agree": 3, "disagree": 0}, "on_each_pair's_order": {"agree": 3, "disagree": 0}, "mean_difference": 0.13, "mean_absolute_difference_as_percent_of_the_mean_size": 9.3, "mean_absolute_difference_in_changes_between_members_as_percent_of_their_mean_size": 5.4}, "RPBE against r²SCAN+rVV10": {"on_each_member's_sign": {"agree": 2, "disagree": 0, "too_close_to_tell": 1}, "on_each_pair's_order": {"agree": 3, "disagree": 0}, "mean_difference": 0.993, "mean_absolute_difference_as_percent_of_the_mean_size": 70.8, "mean_absolute_difference_in_changes_between_members_as_percent_of_their_mean_size": 26.2}}}, {"quantity": "the adsorption energy, in eV", "methods_and_checks": ["Plane-wave PAW DFT on slabs in VASP 6.6.1, with no zero-point terms. A learned potential proposed the structures, r²SCAN+rVV10 converged them, and any other method is a single point on those. This sort of step missed our check against measurements. Against 3 measured activation energies of hydrides' and HCl's sticking on Si(001) and Ge(001), with zero-point terms added and the lowest of our mechanisms for each, r²SCAN+rVV10 was off by 0.33 eV on average (98% of their mean size), and too low in each. On the same structures the error was 0.26 eV (77%) in HSE06-D3(BJ), 0.21 eV (62%) in rev-vdW-DF2, 0.19 eV (57%) in RPBE. An apparent activation energy of sticking is only a rough measure of the saddle's energy from the gas. These checks, and any counts of repeated searches, are from calculations in our DFT code, another code. On our DFT code's structures for 81 cases, VASP's barriers and energies differed from that code's by a mean 0.016 eV in r²SCAN+rVV10 (1.4% of their mean size), by 0.009 eV or less in HSE06-D3(BJ) and RPBE (under 1%), and by 0.031 eV in rev-vdW-DF2 (3%). In the 38 quickest of 64 cases that were repeated whole, r²SCAN+rVV10's values differed by a median 0.013 eV (1%). But three of those searches ended with another path or site, and had values up to fourfold, or 1.5 eV, apart. RPBE has no dispersion term, so can put a state that dispersion binds, as it does a large adsorbed molecule, far too high. The methods' agreement is therefore also counted without it."], "members": [{"member": "(0001)-2×2 with metal adatoms, at an adatom and the nearest rest atom (bare Al and bare Al)", "note": "Its own record lists a doubt.", "r²SCAN+rVV10": -0.95, "HSE06-D3(BJ)": -1.21, "rev-vdW-DF2": -0.84, "RPBE": -0.07}, {"member": "(11-20), at two bonded surface atoms (bare Al and bare N)", "note": "Its own record lists a doubt.", "r²SCAN+rVV10": -1.76, "HSE06-D3(BJ)": -2.02, "rev-vdW-DF2": -1.63, "RPBE": -0.56}], "agreement": {"margin": 0.03, "all methods but RPBE": {"on_each_member's_sign": {"agree": 2, "disagree": 0}, "on_each_pair's_order": {"agree": 1, "disagree": 0}}, "all methods": {"on_each_member's_sign": {"agree": 2, "disagree": 0}, "on_each_pair's_order": {"agree": 1, "disagree": 0}}, "HSE06-D3(BJ) against r²SCAN+rVV10": {"on_each_member's_sign": {"agree": 2, "disagree": 0}, "on_each_pair's_order": {"agree": 1, "disagree": 0}, "mean_difference": -0.26, "mean_absolute_difference_as_percent_of_the_mean_size": 19.2, "mean_absolute_difference_in_changes_between_members_as_percent_of_their_mean_size": 0.0}, "rev-vdW-DF2 against r²SCAN+rVV10": {"on_each_member's_sign": {"agree": 2, "disagree": 0}, "on_each_pair's_order": {"agree": 1, "disagree": 0}, "mean_difference": 0.12, "mean_absolute_difference_as_percent_of_the_mean_size": 8.9, "mean_absolute_difference_in_changes_between_members_as_percent_of_their_mean_size": 2.5}, "RPBE against r²SCAN+rVV10": {"on_each_member's_sign": {"agree": 2, "disagree": 0}, "on_each_pair's_order": {"agree": 1, "disagree": 0}, "mean_difference": 1.04, "mean_absolute_difference_as_percent_of_the_mean_size": 76.8, "mean_absolute_difference_in_changes_between_members_as_percent_of_their_mean_size": 39.5}}}, {"quantity": "the reaction energy, in eV", "methods_and_checks": ["Plane-wave PAW DFT on slabs in VASP 6.6.1, with no zero-point terms. A learned potential proposed the structures, r²SCAN+rVV10 converged them, and any other method is a single point on those. This sort of step missed our check against measurements. Against 3 measured activation energies of hydrides' and HCl's sticking on Si(001) and Ge(001), with zero-point terms added and the lowest of our mechanisms for each, r²SCAN+rVV10 was off by 0.33 eV on average (98% of their mean size), and too low in each. On the same structures the error was 0.26 eV (77%) in HSE06-D3(BJ), 0.21 eV (62%) in rev-vdW-DF2, 0.19 eV (57%) in RPBE. An apparent activation energy of sticking is only a rough measure of the saddle's energy from the gas. These checks, and any counts of repeated searches, are from calculations in our DFT code, another code. On our DFT code's structures for 81 cases, VASP's barriers and energies differed from that code's by a mean 0.016 eV in r²SCAN+rVV10 (1.4% of their mean size), by 0.009 eV or less in HSE06-D3(BJ) and RPBE (under 1%), and by 0.031 eV in rev-vdW-DF2 (3%). In the 38 quickest of 64 cases that were repeated whole, r²SCAN+rVV10's values differed by a median 0.013 eV (1%). But three of those searches ended with another path or site, and had values up to fourfold, or 1.5 eV, apart. RPBE has no dispersion term, so can put a state that dispersion binds, as it does a large adsorbed molecule, far too high. The methods' agreement is therefore also counted without it."], "members": [{"member": "(0001)-2×2 with metal adatoms, at an adatom and the nearest rest atom (bare Al and bare Al)", "note": "Other bonds changed too, so its value isn't this step's."}, {"member": "(10-10), at two bonded surface atoms (bare Al and bare N)", "note": "Its own record lists a doubt. Its path starts with a bond already parted, so its barrier may be only a later part's. Its reaction energy is for the product in which SiH₃ goes to the Al atom and SiH₃ to the N atom, and its other values are for a path on which SiH₃ goes to the N atom and SiH₃ to the Al atom.", "r²SCAN+rVV10": -2.88, "HSE06-D3(BJ)": -3.17, "rev-vdW-DF2": -2.73, "RPBE": -1.7}, {"member": "(11-20), at two bonded surface atoms (bare Al and bare N)", "note": "Its own record lists a doubt.", "r²SCAN+rVV10": -2.26, "HSE06-D3(BJ)": -2.56, "rev-vdW-DF2": -2.15, "RPBE": -1.0}], "agreement": {"margin": 0.03, "all methods but RPBE": {"on_each_member's_sign": {"agree": 2, "disagree": 0}, "on_each_pair's_order": {"agree": 1, "disagree": 0}}, "all methods": {"on_each_member's_sign": {"agree": 2, "disagree": 0}, "on_each_pair's_order": {"agree": 1, "disagree": 0}}, "HSE06-D3(BJ) against r²SCAN+rVV10": {"on_each_member's_sign": {"agree": 2, "disagree": 0}, "on_each_pair's_order": {"agree": 1, "disagree": 0}, "mean_difference": -0.295, "mean_absolute_difference_as_percent_of_the_mean_size": 11.5, "mean_absolute_difference_in_changes_between_members_as_percent_of_their_mean_size": 1.6}, "rev-vdW-DF2 against r²SCAN+rVV10": {"on_each_member's_sign": {"agree": 2, "disagree": 0}, "on_each_pair's_order": {"agree": 1, "disagree": 0}, "mean_difference": 0.13, "mean_absolute_difference_as_percent_of_the_mean_size": 5.1, "mean_absolute_difference_in_changes_between_members_as_percent_of_their_mean_size": 6.5}, "RPBE against r²SCAN+rVV10": {"on_each_member's_sign": {"agree": 2, "disagree": 0}, "on_each_pair's_order": {"agree": 1, "disagree": 0}, "mean_difference": 1.22, "mean_absolute_difference_as_percent_of_the_mean_size": 47.5, "mean_absolute_difference_in_changes_between_members_as_percent_of_their_mean_size": 12.9}}}]}